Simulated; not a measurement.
{"material": "amorphous Al₆₆Hf₂₄Y₁₀ oxide", "nominal_atomic_percent": {"Al": 25.19, "Hf": 9.16, "O": 61.83, "Y": 3.82}, "how_its_cells_were_made": "The learned potential PET-MAD-S 1.6 cooled 6 melts of about 100 atoms (starting temperature 3500 to 4500 K) at 76 to 98 K/ps, with its pressure corrected to DFT's, to 45% of their starting temperature, and then to 300 K in a few ps. VASP, in r²SCAN+rVV10 without spin, then relaxed each glass's atoms and volume at 0 K. Springs kept the hot anions from pairing. So fast a quench leaves more disorder than a real glass has, and the composition may really crystallise or unmix.", "cell": "Number 2 of 6. One cell's values scatter about the glass's.", "atoms_in_the_cell": {"Al": 24, "Hf": 9, "O": 60, "Y": 4}, "structure": {"method": "A learned potential's quench, last relaxed in r²SCAN+rVV10 by our DFT code.", "cubic_cell_side_angstrom": 10.466, "positions_angstrom": {"Al": [[9.98, 3.98, 8.31], [2.88, 9.64, 4.73], [9.73, 9.61, 4.18], [5.61, 0.27, 5.49], [9.59, 5.77, 0.47], [0.94, 2.21, 0.36], [9.04, 8.47, 10.12], [7.16, 6.71, 5.13], [7.97, 4.08, 5.9], [4.79, 5.38, 6.58], [4.9, 2.11, 0.01], [4.09, 9.97, 1.89], [1.26, 7.57, 5.22], [7.77, 6.17, 8.09], [0.12, 2.22, 3.25], [2.98, 1.77, 2.77], [5.31, 5.1, 9.75], [2.97, 10.36, 9.56], [1.26, 9.14, 7.36], [5.12, 7.87, 0.49], [8.0, 9.18, 6.94], [10.28, 0.57, 9.23], [6.84, 5.7, 1.8], [1.8, 6.21, 7.94]], "Hf": [[10.29, 1.34, 6.23], [3.87, 6.52, 3.31], [1.35, 8.01, 0.55], [2.17, 4.01, 5.39], [7.6, 1.51, 3.84], [5.23, 3.66, 4.14], [6.62, 10.21, 9.66], [7.01, 9.01, 2.44], [2.48, 5.12, 0.77]], "O": [[9.47, 4.31, 9.94], [1.09, 4.6, 7.64], [1.62, 6.57, 9.7], [1.75, 3.57, 10.13], [10.43, 7.99, 4.05], [0.9, 7.46, 7.05], [0.16, 9.34, 9.93], [4.31, 3.65, 9.81], [7.87, 7.41, 6.78], [5.45, 8.56, 9.3], [2.94, 7.88, 4.58], [1.4, 9.48, 5.64], [3.48, 4.64, 2.36], [1.4, 2.04, 2.04], [4.31, 0.96, 9.22], [8.52, 5.27, 1.85], [6.0, 1.94, 5.18], [3.78, 3.85, 6.87], [7.55, 7.77, 3.83], [3.87, 5.17, 4.88], [8.58, 4.69, 7.45], [8.62, 2.47, 5.47], [5.51, 6.94, 5.76], [6.12, 10.34, 3.8], [8.39, 5.41, 4.83], [5.58, 9.83, 0.95], [1.32, 5.83, 4.96], [1.63, 1.05, 9.61], [9.0, 2.45, 2.67], [6.03, 5.67, 8.24], [3.38, 2.7, 4.16], [8.68, 6.81, 9.47], [4.64, 8.24, 2.38], [3.02, 0.03, 3.23], [9.9, 2.24, 8.06], [8.54, 10.24, 3.03], [0.58, 5.15, 1.45], [7.93, 9.5, 0.56], [2.93, 9.42, 0.58], [1.61, 2.21, 6.37], [6.5, 4.61, 0.44], [6.67, 7.31, 1.15], [4.06, 10.09, 5.87], [8.92, 10.04, 5.72], [3.47, 6.4, 7.45], [8.33, 9.57, 8.65], [9.79, 1.58, 0.14], [0.15, 10.4, 7.64], [6.39, 9.92, 6.89], [2.34, 6.99, 1.94], [2.72, 9.21, 8.28], [9.93, 7.51, 1.02], [4.08, 1.46, 1.45], [6.23, 4.42, 5.79], [0.56, 3.59, 4.19], [6.48, 2.8, 2.77], [6.61, 1.71, 10.25], [5.8, 5.56, 3.21], [4.28, 6.32, 0.11], [0.15, 0.77, 4.21]], "Y": [[8.11, 3.06, 0.78], [4.62, 8.33, 7.26], [2.74, 2.75, 8.29], [10.11, 5.68, 3.47]]}}, "density": {"method": "The volume that VASP's r²SCAN+rVV10 gave after the learned potential's quench.", "known_error": "It was 4% from the measured density (root mean square) in 45 oxide glasses and dense films.", "g_per_cm3": 5.17}, "thermal_conductivity": {"method": "Calculated by the harmonic theory of Allen and Feldman, in r²SCAN+rVV10 without spin, by our plane-wave PAW DFT code. That relaxed the cell's atoms again at its volume, to 0.003 eV/Å, and found its force constants by perturbation theory, at 500 eV and Γ. They were interpolated to 4×4×4 wavevectors, with the long-ranged forces of the Born charges. A mode's diffusivity sums its couplings to the others by the heat flux, and we gave that sum's delta function a Gaussian's standard deviation of 1.4 meV, which is four spacings of the lower half of the modes. The modes have Bose–Einstein statistics, and the structure is frozen at every temperature. Anharmonicity, the long free paths of sound waves, any electrons' heat and a film's interfaces are left out.", "known_error": "It usually reads low, and it failed its check on films. For about 55 bulk oxide glasses at room temperature, it gave a median 0.8 of the measured value, and 0.65 to 1.1 for eight in ten. About a quarter of those were measured as diffusivities, which we multiplied by our own heat capacities. For 19 oxide and nitride films the median was 0.8 too, but that range was 0.5 to 1.6, and it predicted the changes between one laboratory's films no better than assuming none. In–Zn and In–Ga–Zn oxides read 0.45 to 0.75, and no oxide of Hf or Zr could be checked. Other temperatures are nearly unchecked, and the cold values can be much lower still, as Si₃N₄'s was at 100 K.", "at_300_k_w_per_m_k": 0.963, "along_x_y_and_z_at_300_k_w_per_m_k": [0.964, 0.983, 0.942], "by_temperature_w_per_m_k": {"100 K": 0.408, "150 K": 0.609, "200 K": 0.763, "250 K": 0.878, "300 K": 0.963, "400 K": 1.07, "500 K": 1.14, "600 K": 1.18}}, "dielectric_response": {"method": "Perturbation theory in r²SCAN+rVV10 by our DFT code, on a shifted 2×2×2 mesh, with the ions' part from the harmonic modes at Γ. One soft mode can dominate that part in a cell.", "known_error": "These weren't themselves checked against measurements. In 356 oxide cells both constants were a median 2% above those of a method in VASP, whose static constant erred by about 25% against measured oxides. That one was 1.6 to 1.8 times too high for five of nine films with much La or Zr, and only 0.4 to 0.6 of the four highest measured constants, those of Nb₂O₅, SrTa₂O₆, LaLuO₃ and a bismuth borate.", "electronic_dielectric_constant": 3.3, "static_dielectric_constant": 11.4, "mean_born_charges_e": {"Al": 2.81, "Hf": 4.53, "O": -2.05, "Y": 3.76}}, "run_times": ["r²SCAN+rVV10 relaxation, perturbation theory with a field and Allen–Feldman sums in our DFT code (97 atoms): 404 s on 16 vCPUs (AMD EPYC)."]}